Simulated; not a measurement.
{"formula": "LiDyW2O8", "space_group": "P2/c", "property": "band gap", "method": {"name": "HSE06, without phonons or spin–orbit coupling, but for the values that name the coupling", "program": "our DFT code"}, "notes": ["Real 4f levels can lie within the gap, and absorb light below it.", "Coordinates of k are in the reciprocal axes of the conventional cell.", "The remaining notes are on the crystal's structure and ground state.", "Dy is calculated as trivalent, with its 4f electrons held in the core, so their moment and levels are left out. Its PAW file is pslibrary's, regenerated with an added f projector that was set by agreement with VASP.", "The ground state's values with spin–orbit coupling are our DFT code's without it, plus the changes that VASP finds in r²SCAN, since our DFT code can't add it with our PAW files that hold 4f electrons in the core."], "structure": {"cell": {"a": 4.983, "b": 5.837, "c": 10.857, "beta": 113.33}, "sites": [["Li", "2e", 0, 0.2567, 0.25], ["Dy", "2f", 0.5, 0.6968, 0.25], ["W", "4g", 0.2659, 0.1817, 0.0185], ["O", "4g", 0.1445, 0.1089, 0.5946], ["O", "4g", 0.2259, 0.3724, 0.1374], ["O", "4g", 0.2893, 0.3711, 0.894], ["O", "4g", 0.3561, 0.0832, 0.3854]], "relaxed_in": "r²SCAN", "starting_structure": "a calculated one from the Materials Project"}, "values": {"band_gap_eV": 5.11, "gap_type": "indirect", "valence_top_at": "zone-boundary point k = (0.5, 0, 0)", "conduction_bottom_at": "zone-boundary point k = (0, 0.5, 0)", "least_direct_gap_eV": 5.22, "least_direct_gap_at": "zone-boundary point k = (0, 0.5, 0)", "band_gap_with_spin_orbit_eV": 5.07, "least_direct_gap_with_spin_orbit_eV": 5.18}, "ground_state": {"method": "r²SCAN", "program": "our DFT code", "energy_above_hull_meV_per_atom": 0, "band_gap_eV": 4.04, "band_gap_with_spin_orbit_eV": 4.0, "magnetic_order_without_4f_moments": "none"}, "notes_on_the_results": {"notes": ["The gap with spin–orbit coupling is HSE06's, less the 0.04 eV that the coupling takes from the gap in VASP's r²SCAN on this structure. That is only an estimate. The least direct gap with it is estimated in the same way. The coupling can't be added in our DFT code, since our PAW files with 4f electrons in the core are only scalar-relativistic."], "on_the_method": {"known_error": "In our tests on 35 oxides of early transition metals to which it gave over 4 eV, HSE06's gap was always wider than the measured one, mostly an edge of absorption, by 1.0 eV on average."}}, "run_times": {"this_property": ["Our DFT code, HSE06 single point with band energies (24 atoms, 24 k-points, bands at 4 k-points): 2.0 min on 16 vCPUs (AMD EPYC)."]}}